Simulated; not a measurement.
{"formula": "Pd4Te", "space_group": "P-42_1c", "property": "plasma frequency and Fermi velocity", "method": {"name": "r²SCAN", "program": "The DFT code and BoltzTraP2 26.3.1", "known_error": "In our tests on 28 metals, its plasma frequencies missed the measured ones by 13% in the median and were mostly too high, most of all in the magnets Fe and FeSn, at 1.7 and 2.6 times the measured."}, "notes": ["BoltzTraP2 interpolated the bands from 765 irreducible k-points. The sums over the Fermi surface are at 300 K, without spin–orbit coupling. The plasma frequency is Drude's, unscreened. All electrons are taken to have one mean free path λ, which isn't calculated. Correlations that make electrons heavier are left out."], "values": {"plasma_frequency_eV": 2.67, "rms_fermi_velocity_1e5_m_per_s": 3.41, "resistivity_times_mean_free_path_1e-16_ohm_m2": 24.8, "lowest_plasma_frequency_eV": 2.4, "highest_plasma_frequency_eV": 2.8, "resistivity_times_mean_free_path_along_best_axis_1e-16_ohm_m2": 22.0, "resistivity_times_mean_free_path_along_worst_axis_1e-16_ohm_m2": 33.3}, "structure": {"cell": {"a": 5.439, "c": 5.803}, "sites": [["Pd", "8e", 0.1098, 0.2716, 0.3533], ["Te", "2a", 0, 0, 0]], "relaxed_in": "r²SCAN", "starting_structure": "a calculated one from the Alexandria database"}, "ground_state": {"method": "r²SCAN", "program": "dft", "energy_above_hull_meV_per_atom": 40, "magnetic_order": "none"}, "notes_on_the_results": {"notes": ["The plasma frequency is 2.80 eV in the ab plane and 2.40 along c, with a root mean square of 2.67. On their own k-mesh, these sums have 0.40 states per eV and atom at the Fermi level.", "The resistivity times λ is 22.0 × 10⁻¹⁶ Ω m² in the ab plane and 33.3 along c, with a harmonic mean of 24.8."]}, "run_times": {"this_property": ["r²SCAN single point with band energies (10 atoms, 250 k-points, bands at 58 k-points): 21 s on 4 vCPUs (AMD EPYC).", "r²SCAN single point with band energies, 6 runs (10 atoms, 250 k-points): from 14 s (bands at 128 k-points) to 38 s (bands at 765 k-points) on 16 vCPUs (AMD EPYC), summing to 2.6 min.", "BoltzTraP2, band interpolation and Boltzmann transport, 4 runs (10 atoms, 5 bands): from 2 s (58 irreducible k-points) to 5 s (765 irreducible k-points) on 4 vCPUs (AMD EPYC), summing to 12 s.", "Together these used 44 vCPU-minutes."]}}